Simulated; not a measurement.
{"formula": "TiAg", "space_group": "P4/nmm", "property": "relaxed structure and ground state", "method": {"name": "r²SCANh", "program": "dft", "in_general": "The crystal is relaxed with density functional theory in a plane-wave PAW code, using r²SCANh, a hybrid of r²SCAN with a tenth of exact exchange, with spin. DFT starts from a learned potential's guess (PET-MAD or PET-OMat) where that lies near the starting structure, and from the starting structure too where the guess goes far. A few collinear magnetic orders are tried wherever a moment survives, and the relaxation keeps the starting symmetry unless such an order lowers it. All this is at 0 K, for perfectly ordered crystals, without zero-point energy, spin–orbit coupling, a Hubbard U or long-range dispersion forces. Here r²SCAN relaxes each crystal first and searches its magnetic orders. r²SCANh then relaxes it again on a coarser k-mesh, and its energy is corrected to the usual mesh by the change that r²SCAN shows between the two. That leaves an error of about 2 meV per atom in an insulator, and up to 20 in a metal. Where both functionals give a crystal no moments and a gap of over 0.15 eV, and r²SCAN shows that the coarser mesh displaces its structure, that is corrected in the same way."}, "notes": ["r²SCANh began from r²SCAN's result, and ran on a coarser k-mesh. Its energy is corrected to the usual mesh by the change that r²SCAN shows between the two, which in a metal leaves it uncertain by 5 to 20 meV per atom."], "structure": {"origin_choice": 2, "cell": {"a": 2.897, "c": 8.144}, "sites": [["Ti", "2c", 0.25, 0.25, 0.115], ["Ag", "2c", 0.25, 0.25, 0.6271]], "relaxed_in": "r²SCANh", "starting_structure": "a calculated one from the Materials Project", "before_relaxation": {"space_group": "P4/nmm", "origin_choice": 2, "cell": {"a": 2.904, "c": 8.133}, "sites": [["Ti", "2c", 0.25, 0.25, 0.1165], ["Ag", "2c", 0.25, 0.25, 0.6267]]}}, "values": {"volume_Å3_per_atom": 17.09, "density_g_per_cm3": 7.57, "formation_energy_eV_per_atom": -0.041, "band_gap_eV": 0.0, "magnetic_order": "none"}, "notes_on_the_results": {"notes": ["Relaxed TiAg: space group P4/nmm, 4 atoms in the primitive cell, 17.09 Å³ per atom, 7.57 g/cm³", "Neighbours: Ti has 8 Ti (4 at 2.78 and 4 at 2.90 Å) and 4 Ag at 2.93 Å [cuboctahedron]. Ag has 8 Ag (4 at 2.90 and 4 at 2.91 Å) and 4 Ti at 2.93 Å [cuboctahedron].", "Formation energy: −0.041 eV per atom, from ω-Ti (space group P6/mmm, ferrimagnetic in the lowest state that our search found in r²SCANh, unlike the real metal; r²SCANh puts this form 41 meV per atom lower than hcp Ti) and fcc Ag (space group Fm-3m).", "Magnetism: no moments. No lower state with moments came from a search in r²SCAN, or from a start with high spins in r²SCANh.", "r²SCAN had relaxed the crystal to 17.13 Å³ per atom.", "Band gap (r²SCANh): none, so it is a metal."]}, "run_times": {"this_calculation": ["r²SCAN single point, 6 runs (4 atoms): from 3 s (432 k-points) to 8 s (3,072 k-points) on 4 vCPUs (AMD EPYC), summing to 35 s.", "r²SCAN relaxation (4 atoms, 588 k-points, 6 steps): 11 s on 4 vCPUs (AMD EPYC).", "r²SCAN relaxation (4 atoms, 3,072 k-points, 6 steps): 14 s on 16 vCPUs (AMD EPYC).", "r²SCANh single point, 3 runs (4 atoms, 432 k-points): from 30 s to 1.8 min (spin-polarised) on 16 vCPUs, summing to 3.8 min.", "r²SCANh relaxation (4 atoms, 432 k-points, 4 steps): 1.9 min on 16 vCPUs (AMD EPYC).", "Together these used 98 vCPU-minutes."]}}